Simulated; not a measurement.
{"formula": "Pd5Au2", "space_group": "C2/c", "property": "Mössbauer parameters", "of": {"nucleus": "197Au"}, "method": {"name": "r²SCAN", "program": "dft", "known_error": "Those of linear gold(I) were 11 to 38% too small, and those of square-planar gold(III) up to 1.9 mm/s off, most of all where the measured one is near zero. These runs use the DFT code's usual PAW data, as the ground state did."}, "notes": ["The hyperfine field rests on the calculated magnetic order, leaves out its orbital and dipolar parts, which can be as large, and isn't given as a value. It has hardly been tested at this nucleus, and may be several times off.", "Spin–orbit coupling is left out, which can move the gradients at and beside Au. In our tests it moved some heavy elements' by next to nothing, and Bi's in Bi₂Se₃ by over half.", "The gradients are those of the magnetic state, whose order, uneven filling of the orbitals or slight distortion can give a site a gradient or an asymmetry that the structure's symmetry forbids.", "Where the asymmetry is near 1, the signs and Vzz's axis say little."], "caution": "The crystal's structure or ground state is in some doubt; see the notes after the results.", "structure": {"cell": {"a": 12.549, "b": 4.837, "c": 7.258, "beta": 91.91}, "sites": [["Pd", "4e", 0, 0.1644, 0.25], ["Pd", "8f", 0.1452, 0.1657, 0.965], ["Pd", "8f", 0.2151, 0.3328, 0.3195], ["Au", "8f", 0.0731, 0.3323, 0.6061]], "relaxed_in": "r²SCAN", "starting_structure": "a calculated one from the Alexandria database"}, "values": {"sites": {"Au": {"isomer_shift_mm_per_s": null, "quadrupole_splitting_mm_per_s": -0.08, "Vzz_1e21_V_per_m2": -0.65, "asymmetry": 0.97, "Vzz_axis": "at 16° to its shortest bond (to Pd)", "contact_hyperfine_field_T": null}}}, "ground_state": {"method": "r²SCAN", "program": "dft", "energy_above_hull_meV_per_atom": 39, "magnetic_order": "ferromagnetic"}, "notes_on_the_results": {"notes": ["The parameters are for atoms at rest. Velocities are for the γ ray of 77.3 keV. The splitting has the sign of eQVzz, for the ground level's tabulated quadrupole moment Q of +547 mb (Stone, IAEA, INDC(NDS)-0833, 2021).", "At Au the isomer shift comes out as +0.65 mm/s.", "At Au, a coarser mesh of k-points changes the quadrupole splitting by 0.01 mm/s.", "At Au the calculation gives a contact hyperfine field of −11.3 T, counted as positive along the crystal's net spin moment.", "By Löwdin's projections in the DFT code, Au's d orbitals hold 9.73 electrons, and dxy + dx²−y² − (dxz + dyz)/2 − dz² is +0.01, with z along the axis of Vzz. These counts move charge from anions to cations, so they compare only between sites with like neighbours, and to about 0.03 electron. A positive imbalance makes Vzz more positive, but uneven p orbitals, which aren't counted, often outweigh it.", "The isomer shift is against a source in Pt, from the density at the nucleus by a straight line that is fitted to the measured shifts of 12 sites. It misses those by nearly a fifth of their range, so the shift isn't given as a value.", "The remaining notes are on the crystal's structure and ground state.", "DFT often gives a metal weak moments that the real one lacks, so this one's may not be real."]}, "run_times": {"this_property": ["r²SCAN single point with electric field gradients (14 atoms, 900 k-points, spin-polarised): 2.5 min on 16 vCPUs (Intel Xeon).", "r²SCAN single point with electric field gradients on a coarser k-mesh as a check (14 atoms, 400 k-points, spin-polarised): 2.3 min on 16 vCPUs (Intel Xeon).", "r²SCAN single point (14 atoms, 400 k-points, spin-polarised): 80 s on 16 vCPUs (Intel Xeon).", "Together these used 99 vCPU-minutes."]}}